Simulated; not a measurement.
{"formula": "NiV2(NH3)2O6", "space_group": "Pnma", "property": "electric field gradients and quadrupole couplings", "method": {"name": "r²SCAN+U (U = 2.4 eV on Ni and 1 eV on V)", "program": "our DFT code", "known_error": "In our tests on 74 crystals, none a known magnet or with a U, 83 quadrupole couplings lay typically 10% from the measured ones, but small ones can be far off, and in four salts with nearly degenerate d orbitals Fe's Mössbauer splittings were mostly 1.6 to 3 times too large."}, "notes": ["The gradients are for atoms at rest. Vzz is the tensor's principal value of largest size. A coupling is the size of eQVzz/h, for the isotope's tabulated quadrupole moment Q (Stone, IAEA, INDC(NDS)-0833, 2021). A site's number counts its element's sites in the structure's order.", "The gradient at Ni is less sure than the known error says. In our repeats of gradients over 0.3 × 10²¹ V/m² that passed our other checks, our DFT code's and VASP's sizes differed by over a quarter at 17 of 48 sites of Ni and 12 of 44 of Ir, against 4% of all others.", "The gradients are those of the magnetic state, whose order, uneven filling of the orbitals or slight distortion can give a site a gradient or an asymmetry that the structure's symmetry forbids. Where it makes a site's atoms differ, the largest is given. An NQR line leaves out the hyperfine field of that order, which would split it.", "Our tests had no ²H, and no ¹⁴N in a molecule. Where water or a CH₃, NH₃ or NH₄ group turns, a measured coupling is an average, and can be far smaller.", "The remaining notes are on the crystal's structure and ground state.", "In our tests on oxides of divalent Mn or Ni, the gap in r²SCAN with a U was mostly too narrow, by up to 1.8 eV.", "r²SCAN+U can choose the wrong magnetic order, or give one to a crystal that really has none."], "caution": "Some of these results are doubtful; see the notes after them.", "structure": {"cell": {"a": 5.616, "b": 11.029, "c": 12.021}, "sites": [["Ni", "4c", 0.0091, 0.25, 0.0377], ["V", "8d", 0.1826, 0.5295, 0.1637], ["O", "8d", 0.0612, 0.0641, 0.7468], ["O", "8d", 0.1704, 0.6164, 0.053], ["O", "8d", 0.1796, 0.1157, 0.13], ["N", "4c", 0.2319, 0.25, 0.3506], ["N", "4c", 0.2814, 0.25, 0.9227], ["H", "4c", 0.0661, 0.25, 0.3844], ["H", "4c", 0.4521, 0.25, 0.9507], ["H", "8d", 0.2332, 0.6766, 0.3721], ["H", "8d", 0.237, 0.1778, 0.2981]], "relaxed_in": "r²SCAN+U (U = 2.4 eV on Ni and 1 eV on V)", "starting_structure": "a calculated one from the Materials Project"}, "values": {"sites": {"Ni": {"Vzz_1e21_V_per_m2": -9.05, "asymmetry": 0.01, "isotope": "61Ni", "quadrupole_coupling_size_MHz": 35.5, "highest_NQR_line_MHz": 17.7}, "V": {"Vzz_1e21_V_per_m2": 4.71, "asymmetry": 0.93, "Vzz_axis": "at 87° to its shortest bond (to O)", "isotope": "51V", "quadrupole_coupling_size_MHz": 5.92, "highest_NQR_line_MHz": 1.15}, "O1": {"Vzz_1e21_V_per_m2": 4.2, "asymmetry": 0.58, "isotope": "17O", "quadrupole_coupling_size_MHz": 2.6, "highest_NQR_line_MHz": 0.736}, "O2": {"Vzz_1e21_V_per_m2": -3.65, "asymmetry": 0.55, "isotope": "17O", "quadrupole_coupling_size_MHz": 2.26, "highest_NQR_line_MHz": 0.644}, "O3": {"Vzz_1e21_V_per_m2": -3.27, "asymmetry": 0.46, "isotope": "17O", "quadrupole_coupling_size_MHz": 2.02, "highest_NQR_line_MHz": 0.585}, "N1": {"Vzz_1e21_V_per_m2": -5.5, "asymmetry": 0.08, "isotope": "14N", "quadrupole_coupling_size_MHz": 2.72, "highest_NQR_line_MHz": 2.09}, "N2": {"Vzz_1e21_V_per_m2": -5.63, "asymmetry": 0.03, "isotope": "14N", "quadrupole_coupling_size_MHz": 2.78, "highest_NQR_line_MHz": 2.11}, "H1": {"Vzz_1e21_V_per_m2": 3.61, "asymmetry": 0.06, "isotope": "2H", "quadrupole_coupling_size_MHz": 0.249, "highest_NQR_line_MHz": 0.191}, "H2": {"Vzz_1e21_V_per_m2": 3.58, "asymmetry": 0.06, "isotope": "2H", "quadrupole_coupling_size_MHz": 0.247, "highest_NQR_line_MHz": 0.189}, "H3": {"Vzz_1e21_V_per_m2": 3.55, "asymmetry": 0.07, "isotope": "2H", "quadrupole_coupling_size_MHz": 0.245, "highest_NQR_line_MHz": 0.188}, "H4": {"Vzz_1e21_V_per_m2": 3.53, "asymmetry": 0.08, "isotope": "2H", "quadrupole_coupling_size_MHz": 0.244, "highest_NQR_line_MHz": 0.188}}}, "ground_state": {"method": "r²SCAN+U", "program": "our DFT code", "energy_above_hull_meV_per_atom": 22, "magnetic_order": "ferromagnetic", "kind_of_order_is_decided_in_this_method": false}, "notes_on_the_results": {"notes": ["By Löwdin's projections, V's d orbitals hold 3.25 electrons, and dxy + dx²−y² − (dxz + dyz)/2 − dz² is +0.20, with z along the axis of Vzz. These counts move charge from anions to cations, so they compare only between sites with like neighbours, and to about 0.03 electron. A positive imbalance makes Vzz more positive, but uneven p orbitals, which aren't counted, often outweigh it.", "Where the asymmetry is near 1, Vzz's sign and axis say little.", "The remaining notes are on the crystal's structure and ground state.", "The magnetic order is undecided, since the lowest states are too close to rank with confidence.", "The gap depends on the order: in r²SCAN+U and on the same k-points, another state, with opposed spins and no net moment, has a gap that is 0.05 eV wider."]}, "run_times": {"this_property": ["Our DFT code, r²SCAN+U single point with electric field gradients (68 atoms, 72 k-points, spin-polarised): 1.9 min on 16 vCPUs (AMD EPYC).", "Our DFT code, r²SCAN+U single point (68 atoms, 72 k-points, spin-polarised): 2.3 min on 16 vCPUs (AMD EPYC).", "Together these used 66 vCPU-minutes."]}}